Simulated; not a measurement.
{"formula": "Tl2Cr2TeSe6", "space_group": "C2/m", "property": "relaxed structure and formation energy", "method": {"name": "r²SCAN+rVV10", "program": "our DFT code"}, "notes": ["A learned potential took the relaxation's first steps, and DFT finished it. No distortion of lower symmetry was looked for, except any that an order of spins or orbitals brings, so the crystal may be unstable against one.", "The values with spin–orbit coupling rest on a further run, with no atom moved and the spins started along c. All the others leave it out. In our tests on six compounds, our DFT code and VASP differed by 0.01 eV per atom on average in the coupling's effect on the formation energy.", "The hull is built from a list of measured and predicted phases of these elements, in the same method. Most of those were relaxed by a learned potential and then loosely by DFT, which in a few left the potential's cell as it was.", "In our tests the cohesive energies of 22 transition metals missed by 0.4 eV per atom on average, and a compound carries its elements' errors in proportion.", "Without spin–orbit coupling, which lowers free atoms of Tl, Pb, Bi and Po, the cohesive energy is too high.", "A label such as Se1 counts that element's sites, in the structure's order.", "Our list of phases has no other structure of this formula, so none was compared.", "Its two gaps alone don't show whether spin–orbit coupling has inverted the bands.", "r²SCAN+rVV10 can choose the wrong magnetic order, or give one to a crystal that really has none."], "caution": "Some of these results are doubtful; see the notes after them.", "structure": {"cell": {"a": 6.586, "b": 11.421, "c": 7.888, "beta": 104.95}, "sites": [["Tl", "4g", 0, 0.1573, 0], ["Cr", "4h", 0, 0.3321, 0.5], ["Te", "2c", 0, 0, 0.5], ["Se", "4i", 0.3033, 0, 0.3098], ["Se", "8j", 0.2392, 0.1776, 0.6909]], "relaxed_in": "r²SCAN+rVV10", "before_relaxation": {"source": "a calculated one from the Alexandria database", "space_group": "C2/m", "cell": {"a": 6.647, "b": 11.544, "c": 8.008, "beta": 104.63}, "sites": [["Tl", "4g", 0, 0.1569, 0], ["Cr", "4h", 0, 0.3321, 0.5], ["Te", "2c", 0, 0, 0.5], ["Se", "4i", 0.3058, 0, 0.3133], ["Se", "8j", 0.2367, 0.1791, 0.6866]]}}, "values": {"formation_energy_eV_per_atom": -0.524, "energy_above_hull_meV_per_atom": 14, "cohesive_energy_eV_per_atom": 3.33, "band_gap_eV": 0.24, "gap_is_direct": false, "least_direct_gap_eV": 0.57, "density_g_per_cm3": 6.46, "volume_Å3_per_atom": 26.05, "magnetic_order": "ferromagnetic", "kind_of_order_is_decided_in_this_method": true, "net_moment_μB_per_formula_unit": 6.0, "formation_energy_with_spin_orbit_eV_per_atom": -0.496, "band_gap_with_spin_orbit_eV": 0.15, "dimensions_of_bonding": 3, "is_polar": false, "nearest_neighbours_Å": {"Cr–Se": 2.56, "Te–Se": 2.76, "Tl–Se": 3.21}, "neighbours": {"Tl": "6 Se (2 at 3.21, 2 at 3.23 and 2 at 3.27 Å) and 1 Tl at 3.59 Å", "Cr": "6 Se (2 at 2.56, 2 at 2.57 and 2 at 2.58 Å) [CrSe₆ octahedron, angles 83 to 94°]", "Te": "6 Se (4 at 2.76 and 2 at 2.79 Å) [TeSe₆ octahedron, angles 85 to 95°]", "Se1": "2 Cr at 2.57 Å, 1 Te at 2.79 Å and 2 Tl at 3.27 Å", "Se2": "2 Cr at 2.56 and 2.58 Å, 1 Te at 2.76 Å and 2 Tl at 3.21 and 3.23 Å"}, "shortest_distances_of_other_pairs_Å": {"Cr–Cr": 3.79}, "lowest_mixture_of_other_formulas": [{"formula": "TlCr3Se5", "space_group": "C2/m", "share_of_atoms": 0.545, "formation_energy_eV_per_atom": -0.804, "structure_is_from": "the Materials Project"}, {"formula": "Tl2TeSe3", "space_group": "P-1", "share_of_atoms": 0.364, "formation_energy_eV_per_atom": -0.27, "structure_is_by_analogy": true}, {"formula": "TeSe2", "space_group": "C2", "share_of_atoms": 0.091, "formation_energy_eV_per_atom": -0.014, "structure_is_from": "the Materials Project"}], "energy_above_that_mixture_meV_per_atom": 14}, "notes_on_the_results": {"notes": ["Through its 6 Se, Tl shares edges with 3 Tl, 4 Cr and 2 Te, and corners with 4 Cr and 2 Te. Through its 6 Se, Cr shares edges with 4 Tl, 3 Cr and 3 Te, and corners with 4 Tl. Through its 6 Se, Te shares edges with 4 Tl and 6 Cr, and corners with 4 Tl.", "The formation energy is relative to hcp Tl, antiferromagnetic bcc Cr, trigonal Te and trigonal Se.", "The relaxed crystal is itself among the listed phases, one from Alexandria.", "The gap depends on the magnetic order: on the k-points of the final runs in r²SCAN+rVV10, an order with opposed spins at +4.7 meV per Cr has a gap about 0.5 eV wider than the given order's.", "The band gap is indirect, from the zone-boundary point k = (0, 1, 0) to the zone-boundary point k = (0, 0, 0.5). Both edges of the gap belong to the majority spin. The least direct gap within one spin lies at a point near k = (0.29, 0.99, −0.15). Here k is in the reciprocal axes of the conventional cell.", "Calculated moments can open a gap as narrow as this crystal's in one that is really a metal, as r²SCAN's do in TaSe₂, though a real gap may also be wider."], "on_the_method": {"known_error": "On compounds with a large volume per atom in our tests, it missed measured formation enthalpies by 0.06 eV per atom and volumes by 1.7% on average. Its competing phases and elements may have used any of our builds. Put on one zero, their energies agreed within 0.13 meV per atom in nine of ten, but about one magnetic run in fifty ended in another state."}}, "run_times": {"relaxation_and_ground_state": ["The learned potential PET-OMat, first guess at the structure, which DFT may not use (11 atoms): 11 s on 4 vCPUs (AMD EPYC).", "Our DFT code, r²SCAN+rVV10 single point, 4 runs (11 atoms): from 15 s (48 k-points, light settings) to 25 s (48 k-points, spin-polarised, light settings) on 4 vCPUs (Intel Xeon), summing to 88 s.", "Our DFT code, r²SCAN+rVV10 single point, 14 runs (spin-polarised): from 6 s (11 atoms, 60 k-points, light settings) to 19 s (22 atoms, 32 k-points, light settings) on 16 vCPUs, summing to 2.9 min.", "Our DFT code, r²SCAN+rVV10 relaxation, 5 runs (spin-polarised): from 21 s (11 atoms, 80 k-points, 6 steps) to 70 s (44 atoms, 40 k-points, 4 steps) on 16 vCPUs, summing to 2.9 min.", "Our DFT code, r²SCAN+rVV10 single point with band energies, 5 runs (11 atoms, spin-polarised): from 11 s (48 k-points, bands at 17 k-points) to 24 s (160 k-points, bands at 34 k-points) on 16 vCPUs (Intel Xeon), summing to 98 s.", "Our DFT code, r²SCAN+rVV10+SOC single point with band energies, 2 runs (11 atoms, 48 k-points): 26 s (bands at 17 k-points) and 26 s (with a search for the band edges over many further k-points) on 16 vCPUs.", "Together these used 2.3 vCPU-hours."]}}